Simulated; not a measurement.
{"material": "amorphous B₅₂H₂₀C₁₄Si₁₄ at 2.063 g/cm³", "family": "covalent amorphous films", "design": {"base": "B", "second": "C", "second_percent": 14, "third": "H", "third_percent": 20, "fourth": "Si", "fourth_percent": 14, "packing": 89}, "nominal_atomic_percent": {"B": 52.0, "C": 14.0, "H": 20.0, "Si": 14.0}, "method": "One cell of this glass, which learned potentials quenched from the melt and DFT then relaxed. One cell's values scatter about the glass's. Springs hindered gas molecules from forming while it was hot, and where there is Si they also hinder any O from bonding to C or H. The density is an input. So fast a quench leaves far more dangling bonds than a real film has, and the composition may really crystallise or unmix. VASP then calculated the cells in r²SCAN+rVV10 at one k-point, without spin. A cell counts as relaxed if no force is over 0.15 eV/Å. A learned potential proposes how the ions follow a strain or a field, and directions in which it slides are pinned. That can leave one cell's modulus a fifth too high. The moduli are Voigt's averages, an upper bound. Neighbours are counted within 0.4 Å of the sum of their covalent radii but not across four-membered rings, and their means are over the atoms other than hydrogen. The mean bond length averages each kind of bond's median, and leaves out bonds to hydrogen. The formation energy is from the elements' crystals and molecules, whose runs had their own cutoff and k-meshes, with no correction. The electrons' responses are plain r²SCAN's. The spectrum is of independent electrons on a finer mesh, with the empty bands raised by HSE06's shift. The index is at 633 nm, from ε∞ in a finite field, with that spectrum's dispersion. A defect's absorption can pull a cell's index below √ε∞.", "check_against_measurements": {"summary": "Against measurements on deposited films, at their measured densities, this method's mean error, and its root-mean-square error in a change, were: Young's modulus 15% high and 31% (9 cases, and 4 with no value); index 31% high and 76% (10 cases, and 7 with no value); dielectric constant κ 4% low and 23% (13 cases, and 1 with no value). Over amorphous materials of all sorts, they were 1% high and 2% for 50 bond lengths, and 1% high and 13% for 53 coordination numbers. The index did no better than predicting no change. No formation energy or thermal conductivity was compared.", "properties": {"Young's modulus": {"bar": "missed, with an error in a change of 31%, against a bar of 22% and 143% for predicting no change", "least_change_taken_as_resolved": "37%"}, "dielectric constant κ": {"bar": "missed, with an error in a change of 23%, against a bar of 15% and 40% for predicting no change", "least_change_taken_as_resolved": "27%"}, "mean bond length": {"bar": "missed, with an error in a change of 2.7% among films, against a bar of 2% and 22% for predicting no change", "least_change_taken_as_resolved": "4%"}, "mean coordination number": {"bar": "missed, with an error in a change of 13% (15% among films), against a bar of 10% and 69% for predicting no change", "least_change_taken_as_resolved": "17%"}}, "failed": {"refractive index": "an error in a change of 76%, against a bar of 3.5% and 18% for predicting no change"}}, "atoms_in_the_cell": {"B": 59, "C": 16, "H": 23, "Si": 16}, "density_g_per_cm3": 2.063, "youngs_modulus_gpa": 167.307, "mean_coordination": 4.89, "mean_bond_length_angstrom": 1.806, "formation_energy_ev_per_atom": 0.153, "pressure_gpa": 0.185, "static_dielectric_constant": 12.594, "refractive_index": 3.121, "bulk_modulus_gpa": 104.967, "shear_modulus_gpa": 67.771, "electronic_dielectric_constant": 8.799, "hse06_gap_between_levels_at_gamma_ev": 1.192, "failures": [], "structure_from_the_learned_potential": {"cubic_cell_side_angstrom": 10.159, "positions_angstrom": {"B": [[5.578, 7.988, 9.617], [3.286, 9.025, 1.463], [1.112, 4.024, 0.235], [1.711, 1.402, 0.893], [5.966, 9.583, 2.303], [4.556, 8.591, 2.679], [0.024, 7.207, 3.907], [4.619, 7.054, 6.978], [9.917, 2.137, 6.289], [5.517, 1.25, 2.458], [4.576, 8.376, 8.126], [3.766, 3.297, 6.301], [8.326, 1.832, 6.956], [9.873, 4.243, 1.395], [8.898, 0.748, 5.784], [5.204, 5.757, 3.133], [6.189, 9.006, 8.241], [3.212, 9.813, 3.032], [3.751, 1.335, 2.755], [9.921, 1.574, 4.612], [2.626, 1.055, 7.611], [6.327, 6.382, 9.21], [1.262, 2.219, 7.102], [7.339, 6.512, 7.754], [7.322, 8.163, 7.148], [3.882, 1.457, 6.385], [3.156, 2.264, 5.079], [1.986, 5.918, 2.301], [3.929, 10.139, 0.267], [2.05, 7.726, 3.959], [3.773, 2.458, 7.848], [7.257, 1.414, 5.553], [0.75, 8.567, 5.835], [4.841, 0.049, 3.55], [8.875, 2.424, 9.614], [5.031, 8.855, 0.914], [5.708, 5.867, 7.645], [7.349, 2.588, 4.097], [9.569, 3.977, 9.829], [2.761, 3.769, 0.706], [9.449, 0.781, 9.264], [7.256, 7.837, 8.917], [5.613, 0.359, 0.894], [2.367, 3.679, 7.48], [9.029, 2.622, 3.533], [5.629, 8.464, 6.718], [2.052, 3.321, 5.848], [4.668, 6.733, 8.728], [5.208, 2.788, 8.667], [0.418, 6.693, 2.292], [2.18, 2.381, 8.6], [8.317, 1.1, 4.176], [2.033, 3.625, 3.263], [4.373, 1.511, 1.123], [6.292, 6.906, 6.378], [8.451, 4.025, 4.378], [2.19, 1.039, 5.956], [8.421, 3.208, 0.902], [9.978, 3.288, 4.818]], "C": [[9.427, 5.726, 1.786], [4.309, 7.022, 3.12], [8.643, 7.31, 4.034], [6.541, 5.607, 2.395], [1.267, 4.002, 4.643], [2.945, 6.767, 3.144], [8.278, 1.587, 8.491], [2.032, 9.314, 3.924], [9.434, 2.84, 2.055], [6.138, 2.65, 3.062], [2.962, 0.606, 1.482], [1.931, 4.408, 1.857], [1.897, 9.671, 5.439], [1.091, 7.24, 5.082], [3.216, 2.594, 3.554], [1.913, 2.62, 10.129]], "H": [[8.307, 5.844, 7.624], [8.082, 0.221, 3.442], [0.331, 0.807, 8.625], [1.085, 9.572, 3.43], [3.687, 6.766, 6.298], [10.038, 5.38, 6.618], [0.409, 7.92, 1.717], [7.055, 9.19, 2.505], [9.226, 0.103, 1.824], [8.251, 7.453, 5.032], [6.206, 0.069, 8.279], [8.241, 8.127, 9.623], [0.723, 1.132, 4.095], [8.854, 6.141, 0.951], [9.187, 4.813, 9.074], [2.772, 9.176, 5.898], [6.458, 6.498, 5.279], [6.626, 6.402, 1.654], [6.641, 0.609, 0.212], [6.638, 5.571, 10.008], [8.211, 8.066, 3.373], [3.722, 6.154, 9.261], [5.333, 9.085, 5.7]], "Si": [[4.67, 3.361, 0.299], [9.858, 1.232, 1.113], [6.563, 1.532, 8.974], [1.416, 7.685, 8.937], [5.402, 0.571, 5.438], [4.722, 3.733, 3.648], [5.522, 3.999, 7.12], [1.895, 7.603, 1.017], [0.705, 5.516, 5.42], [3.07, 9.566, 8.64], [1.817, 5.211, 8.818], [6.55, 3.859, 1.606], [7.547, 3.458, 6.047], [9.639, 9.048, 8.792], [8.218, 5.649, 3.258], [9.098, 9.082, 6.555]]}}, "structure_relaxed_by_dft": {"cubic_cell_side_angstrom": 10.159, "positions_angstrom": {"B": [[5.592, 8.023, 9.583], [3.301, 8.971, 1.465], [1.291, 3.754, 0.374], [1.669, 1.193, 0.91], [5.946, 9.611, 2.278], [4.552, 8.568, 2.698], [0.024, 7.252, 3.808], [4.669, 7.073, 6.916], [9.834, 2.149, 6.399], [5.47, 1.268, 2.438], [4.592, 8.406, 8.072], [3.806, 3.26, 6.363], [8.28, 1.846, 7.039], [10.077, 4.203, 1.476], [8.843, 0.75, 5.844], [5.19, 5.749, 3.032], [6.2, 9.046, 8.211], [3.189, 9.75, 3.039], [3.714, 1.295, 2.781], [9.894, 1.633, 4.708], [2.613, 0.986, 7.582], [6.345, 6.413, 9.185], [1.244, 2.212, 7.113], [7.379, 6.543, 7.74], [7.351, 8.193, 7.121], [3.875, 1.419, 6.388], [3.128, 2.274, 5.115], [2.11, 5.818, 2.147], [3.886, 10.127, 0.264], [1.966, 7.676, 3.895], [3.743, 2.386, 7.92], [7.229, 1.407, 5.609], [0.695, 8.567, 5.827], [4.822, 0.044, 3.553], [9.138, 2.449, 9.399], [5.021, 8.87, 0.883], [5.756, 5.887, 7.601], [7.317, 2.598, 4.116], [9.718, 3.912, 9.869], [2.749, 4.707, 0.76], [9.343, 0.718, 9.396], [7.278, 7.873, 8.902], [5.55, 0.395, 0.864], [2.396, 3.663, 7.537], [8.967, 2.581, 3.54], [5.662, 8.5, 6.665], [2.085, 3.373, 5.89], [4.709, 6.77, 8.655], [5.1, 2.863, 8.777], [0.485, 6.708, 2.204], [2.143, 2.296, 8.599], [8.286, 1.109, 4.235], [1.995, 3.579, 3.304], [4.265, 1.53, 1.119], [6.352, 6.933, 6.341], [8.426, 4.043, 4.363], [2.207, 0.982, 5.938], [8.483, 3.41, 0.973], [9.921, 3.359, 4.811]], "C": [[9.474, 5.66, 1.804], [4.292, 6.993, 3.106], [8.665, 7.447, 3.805], [6.573, 5.632, 2.398], [1.267, 4.026, 4.683], [2.928, 6.702, 3.193], [8.173, 1.602, 8.617], [1.972, 9.264, 3.9], [9.336, 2.726, 2.029], [6.131, 2.647, 3.042], [2.936, 0.514, 1.528], [1.659, 4.299, 1.918], [1.88, 9.609, 5.435], [0.99, 7.231, 5.069], [3.167, 2.569, 3.558], [1.808, 2.337, 10.085]], "H": [[8.361, 5.876, 7.632], [8.065, 0.211, 3.511], [0.217, 0.836, 8.731], [1.042, 9.617, 3.419], [3.736, 6.773, 6.235], [0.081, 5.308, 6.801], [0.431, 7.872, 1.601], [7.056, 9.253, 2.449], [9.284, 10.15, 1.995], [8.151, 7.82, 4.685], [6.151, 0.135, 8.239], [8.256, 8.131, 9.638], [0.746, 1.188, 4.276], [8.887, 6.042, 0.955], [9.38, 4.844, 9.186], [2.767, 9.095, 5.865], [6.564, 6.524, 5.247], [6.655, 6.421, 1.637], [6.615, 0.597, 0.226], [6.626, 5.594, 9.991], [8.311, 7.978, 2.911], [3.746, 6.191, 9.149], [5.372, 9.063, 5.606]], "Si": [[4.465, 3.471, 0.429], [9.849, 1.093, 1.182], [6.436, 1.565, 9.015], [1.413, 7.671, 8.95], [5.4, 0.565, 5.448], [4.674, 3.726, 3.494], [5.543, 4.011, 7.193], [1.983, 7.491, 0.982], [0.8, 5.519, 5.535], [3.04, 9.519, 8.625], [2.073, 5.208, 8.952], [6.528, 3.884, 1.597], [7.581, 3.468, 6.085], [9.641, 9.043, 8.805], [8.224, 5.678, 3.235], [9.086, 9.096, 6.572]]}}, "run_times": ["melt and quenches on learned NEPs in LAMMPS, and an anneal on PET-MAD-S 1.6, 6 runs (114 to 116 atoms): 7,262 to 12,357 s each on 4 vCPUs (AMD EPYC).", "r²SCAN+rVV10 relaxation in VASP, 6 runs (114 to 116 atoms): 376 to 923 s each on 16 vCPUs (AMD EPYC, Intel Xeon).", "r²SCAN response to a field in VASP, 4 runs (114 to 116 atoms): 656 to 1,694 s each on 16 vCPUs (AMD EPYC, Intel Xeon).", "r²SCAN+rVV10 force constants in VASP, 4 runs (114 to 116 atoms): 464 to 908 s each on 16 vCPUs (AMD EPYC, Intel Xeon).", "r²SCAN+rVV10 elastic constants in VASP, 6 runs (114 to 116 atoms): 858 to 1,117 s each on 16 vCPUs (AMD EPYC, Intel Xeon).", "HSE06 levels in VASP, 4 runs (114 to 116 atoms): 51 to 81 s each on 16 vCPUs (AMD EPYC, Intel Xeon).", "r²SCAN optical spectrum in VASP, 4 runs (114 to 116 atoms): 221 to 435 s each on 16 vCPUs (AMD EPYC, Intel Xeon)."]}